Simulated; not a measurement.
{"formula": "La2Co5B4", "space_group": "Fmmm", "property": "magnetic ground state among collinear orders", "method": {"name": "r²SCAN", "program": "dft", "known_error": "On metals of V to Ni other than oxides and halides in our tests, it told rightly whether a magnet has a net moment or is an antiferromagnet in 82 of 96, made strong magnets' net moments 14% too large on average, and gave moments to 13 of 22 that have no magnetic order. Its competing phases and elements may have used any of our builds. Put on one zero, their energies agreed within 0.13 meV per atom in nine of ten, but about one magnetic run in fifty ended in another state."}, "notes": ["The moments are spins alone, and a site's is that within a sphere whose radius is about 0.4 of its atom's shortest bond.", "A label such as Co1 counts that element's sites, in the structure's order.", "The polarisation is averaged over about 0.1 eV.", "Moments that are too large can reverse the polarisation's sign, as they do in iron.", "r²SCAN puts the magnetic metals Cr, Fe and Co too low in energy beside many of their compounds, so one that has been made can seem unstable, most of all where that element is among its competing phases.", "In our tests r²SCAN made most magnetic metals' net moments too large, a few by over half. A weak moment can be several times too large, and even a large one may not be real."], "caution": "Some of these results are doubtful; see the notes after them.", "structure": {"cell": {"a": 5.166, "b": 9.707, "c": 10.552}, "sites": [["La", "8i", 0, 0, 0.3553], ["Co", "4a", 0, 0, 0], ["Co", "8e", 0.25, 0.25, 0], ["Co", "8f", 0.25, 0.25, 0.25], ["B", "16m", 0, 0.1662, 0.1258]], "relaxed_in": "r²SCAN", "starting_structure": "a calculated one from the Alexandria database"}, "values": {"magnetic_order": "ferromagnetic", "kind_of_order_is_decided_in_this_method": true, "net_moment_μB_per_formula_unit": 0.61, "magnetisation_T": 0.054, "site_moments_μB": {"Co1": 0.79, "Co2": 0.18, "Co3": -0.14}, "spin_polarisation_at_fermi_level_percent": 42, "list_of_orders": [{"order": "parallel spins", "energy_meV_per_magnetic_atom": 0}, {"order": "spins opposed in all of the Co1–Co2 pairs at 4.57 Å, half of the Co1–Co1 pairs at 5.50 Å and half of the Co2–Co2 pairs at 5.50 Å (0.4 to 0.8 μB on only 2/3 of the Co)", "energy_meV_per_magnetic_atom": 12.6}, {"order": "spins opposed in all of the Co1–Co2 pairs at 4.57 Å, none of the Co2–Co2 pairs at 5.28 Å and half of the Co1–Co1 pairs at 5.50 Å (0.3 to 0.8 μB on only 2/3 of the Co)", "energy_meV_per_magnetic_atom": 26}]}, "ground_state": {"method": "r²SCAN", "program": "dft", "energy_above_hull_meV_per_atom": 46}, "notes_on_the_results": {"notes": ["By their coarse meshes of k-points, the list's energies can be several meV off.", "This is the lowest state found from seven collinear starts. The list's distances and energies, per magnetic atom, are from rougher runs with fewer k-points, on the structure relaxed from parallel spins. With the two compared states relaxed and with the full k-points, the best other state lies 6.1 meV per magnetic atom higher. The list leaves out further states, from +26 up. The atoms that count as magnetic here are 1/5 of the Co."]}}